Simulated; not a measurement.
{"formula": "Rb2CuBrCl3", "space_group": "Aea2", "property": "electric field gradients and quadrupole couplings", "method": {"name": "r²SCAN+U+rVV10 (U = 3 eV on Cu)", "program": "dft", "known_error": "In our tests on 74 crystals, none a known magnet or with a U, 83 quadrupole couplings lay typically 10% from the measured ones, but small ones can be far off, and in four salts with nearly degenerate d orbitals Fe's Mössbauer splittings were mostly 1.6 to 3 times too large."}, "notes": ["The gradients are for atoms at rest. Vzz is the tensor's principal value of largest size. A coupling is the size of eQVzz/h, for the isotope's tabulated quadrupole moment Q (Stone, IAEA, INDC(NDS)-0833, 2021). A site's number counts its element's sites in the structure's order.", "The gradients are those of the magnetic state, whose order, uneven filling of the orbitals or slight distortion can give a site a gradient or an asymmetry that the structure's symmetry forbids. Where it makes a site's atoms differ, the largest is given. An NQR line leaves out the hyperfine field of that order, which would split it.", "The remaining notes are on the crystal's structure and ground state.", "In our tests on five chlorides and bromides, the gap in r²SCAN with a U was up to 1.5 eV too narrow.", "r²SCAN+U+rVV10 can choose the wrong magnetic order, or give one to a crystal that really has none."], "caution": "The crystal's structure or ground state is in some doubt; see the notes after the results.", "values": {"sites": {"Rb1": {"Vzz_1e21_V_per_m2": -0.197, "asymmetry": 0.11, "isotope": "87Rb", "quadrupole_coupling_size_MHz": 0.637, "highest_NQR_line_MHz": 0.319}, "Rb2": {"Vzz_1e21_V_per_m2": 0.36, "asymmetry": 0.03, "isotope": "87Rb", "quadrupole_coupling_size_MHz": 1.16, "highest_NQR_line_MHz": 0.582}, "Cu": {"Vzz_1e21_V_per_m2": -12.3, "asymmetry": 0.02, "Vzz_axis": "at 90° to its shortest bond (to Cl)", "isotope": "63Cu", "quadrupole_coupling_size_MHz": 65.3, "highest_NQR_line_MHz": 32.6}, "Br": {"Vzz_1e21_V_per_m2": 24.6, "asymmetry": 0.15, "isotope": "79Br", "quadrupole_coupling_size_MHz": 183, "highest_NQR_line_MHz": 92.1}, "Cl1": {"Vzz_1e21_V_per_m2": 12.0, "asymmetry": 0.16, "isotope": "35Cl", "quadrupole_coupling_size_MHz": 23.7, "highest_NQR_line_MHz": 11.9}, "Cl2": {"Vzz_1e21_V_per_m2": 14.7, "asymmetry": 0.19, "isotope": "35Cl", "quadrupole_coupling_size_MHz": 29.0, "highest_NQR_line_MHz": 14.6}}}, "structure": {"cell": {"a": 7.103, "b": 7.103, "c": 15.915}, "sites": [["Rb", "4a", 0, 0, 0], ["Rb", "4a", 0, 0, 0.2733], ["Cu", "4a", 0, 0, 0.6308], ["Br", "4a", 0, 0, 0.79], ["Cl", "4a", 0, 0, 0.4827], ["Cl", "8b", 0.2251, 0.2251, 0.6336]], "relaxed_in": "r²SCAN+U+rVV10 (U = 3 eV on Cu)", "starting_structure": "a calculated one from the Materials Project"}, "ground_state": {"method": "r²SCAN+U+rVV10", "program": "dft", "energy_above_hull_meV_per_atom": 2, "magnetic_order": "ferromagnetic", "kind_of_order_is_decided_in_this_method": false}, "notes_on_the_results": {"notes": ["Among the atoms of Cu, Vzz lies along 2 different directions.", "By Löwdin's projections, Cu's d orbitals hold 9.45 electrons, and dxy + dx²−y² − (dxz + dyz)/2 − dz² is −0.48, with z along the axis of Vzz. These counts move charge from anions to cations, so they compare only between sites with like neighbours, and to about 0.03 electron. A positive imbalance makes Vzz more positive, but uneven p orbitals, which aren't counted, often outweigh it.", "The remaining notes are on the crystal's structure and ground state.", "The magnetic order is undecided, since the lowest states are too close to rank with confidence.", "The electrons with a U may settle in several states, and this is the lowest that a search found in this cell."]}, "run_times": {"this_property": ["r²SCAN+U+rVV10 single point with electric field gradients (14 atoms, 120 k-points, spin-polarised): 36 s on 16 vCPUs (AMD EPYC).", "r²SCAN+U+rVV10 single point (14 atoms, 120 k-points, spin-polarised): 77 s on 16 vCPUs (Intel Xeon).", "Together these used 30 vCPU-minutes."]}}